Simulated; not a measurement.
{"formula": "Ba6TeSe3Cl2", "space_group": "C2/m", "property": "Bader charges", "method": {"name": "r²SCAN+rVV10, with Bader's analysis of the density", "program": "our DFT code", "known_error": "In our tests on over 100 crystals, our DFT code's and VASP's mean charges of an element differed by 0.01 e in the median, and by about 0.3 e at most, in perchlorates, where our DFT code's match a calculation with all the electrons."}, "notes": ["A Bader charge is not an oxidation state: in a salt it's usually smaller, and in an alloy it also counts how the atoms share the space.", "Our own script averages the atoms' charges, and gives any maximum of the density on a bond between two like atoms of a non-metal or metalloid to those atoms.", "Electrons between the atoms, as in an electride, count as an atom's unless the density has a maximum there.", "The values leave out spin–orbit coupling."], "structure": {"cell": {"a": 8.041, "b": 13.928, "c": 8.098, "beta": 109.38}, "sites": [["Ba", "4i", 0.2513, 0, 0.7385], ["Ba", "8j", 0.2434, 0.3308, 0.7378], ["Te", "2a", 0, 0, 0], ["Se", "2d", 0, 0.5, 0.5], ["Se", "4h", 0, 0.1644, 0.5], ["Cl", "4g", 0, 0.3331, 0]], "relaxed_in": "r²SCAN+rVV10", "starting_structure": "a calculated one from the Alexandria database"}, "values": {"mean_charges_e": {"Ba": 1.33, "Te": -1.52, "Se": -1.53, "Cl": -0.93}, "mean_basin_volumes_Å3": {"Ba": 29.8, "Te": 52.6, "Se": 42.0, "Cl": 35.3}}, "ground_state": {"method": "r²SCAN+rVV10", "program": "our DFT code", "energy_above_hull_meV_per_atom": 17, "magnetic_order": "none"}, "run_times": {"this_property": ["Our DFT code, r²SCAN+rVV10 single point with Bader charges (12 atoms, 6×6×6 k-mesh): 32 s on 16 vCPUs (Intel Xeon)."]}}